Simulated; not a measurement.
{"formula": "Tl2CaPaS4", "space_group": "P2/m", "property": "orbital make-up of the electronic states", "method": {"name": "r²SCAN+rVV10, with Löwdin's projections of the states", "program": "our DFT code", "known_error": "In our tests on 61 crystals, our DFT code and VASP agreed within 0.05 eV on a centre and 1 point on a share nine times in ten, but another choice of orbitals often changes a share by 10 to 60% of itself, and typically moves a centre by 0.1 eV, or by 0.3 for an early metal's d and 0.7 for a metal's p."}, "notes": ["Our DFT code projects the states on free atoms' orbitals, made orthogonal by Löwdin's method, and our own script averages over energy, so counts and shares are approximate.", "A shell's centre is the mean energy of the middle 80% of its filled states, over all its element's atoms, and its marks are the means around their 10% and 90% points. Its count includes its share of the bonds, so a formally empty shell has one too.", "Energies are from the Fermi level, and states are counted down to −12 eV, or −17 for Tl 6s, Tl 6p, Pa 6d and S 3p. A shell may have gaps between its marks, so its centre is a mean and needn't be a level. Weight in a distant band can pull a mark far out, and the centre too.", "In reality the 5f states of Pa are much changed by spin–orbit coupling and by correlation, which are left out, so their figures are only a rough guide.", "Densities of states are of both spins, and are converged to about 5%, except beside narrow peaks and in dips. Those at the Fermi level are averaged over about 0.1 eV, so beside a steep edge they take in its tail.", "The rest of the states lies in shells that aren't named, such as most elements' outer s, or in no orbital, as between the atoms. Most metals' empty p shells aren't projected on, so their neighbours' counts and shares take in part of that weight.", "The empty d shell of Ca is projected on for the shares, and not for the counts.", "The d shells of Ca and Pa are wide enough to take in part of the neighbours' states, so their weight in the filled states and at the Fermi level can be too high.", "These states are calculated without spin–orbit coupling, which would split Tl 6p.", "The remaining notes are on the crystal's structure and ground state.", "Few compounds of Pa have been made, so a missing competing phase is likelier than usual.", "A partly filled 5f shell has several states in r²SCAN, and a calculation can end in one that is up to 0.1 eV per atom above the lowest, with another gap and another ranking of the magnetic orders.", "r²SCAN puts the filled 5f levels of protactinium too high and the empty ones too low, which can close a gap.", "r²SCAN+rVV10 can give a metal moments that are too large, or that the real one lacks, and can choose the wrong order."], "caution": "The crystal's structure or ground state is in some doubt; see the notes after the results.", "values": {"filled_shells": {"Tl 6s": {"electrons_per_atom": 1.9, "centre_eV": -5.96, "lower_mark_eV": -7.6, "upper_mark_eV": -2.7}, "Tl 6p": {"electrons_per_atom": 0.9, "centre_eV": null, "lower_mark_eV": null, "upper_mark_eV": -3.3}, "Pa 6d": {"electrons_per_atom": 2.5, "centre_eV": null, "lower_mark_eV": null, "upper_mark_eV": -2.8}, "Pa 5f": {"electrons_per_atom": 1.7, "centre_eV": -2.04, "lower_mark_eV": -4.2, "upper_mark_eV": -0.3}, "S 3p": {"electrons_per_atom": 4.7, "centre_eV": -3.92, "lower_mark_eV": -5.6, "upper_mark_eV": -2.9}}, "states_at_the_fermi_level_per_eV_per_atom": 0.23, "mean_states_per_eV_per_atom_in_ranges_from_the_fermi_level": {"−1.5 to 0 eV": 0.084, "−0.3 to 0 eV": 0.12, "0 to 0.3 eV": 0.63, "0 to 1.5 eV": 1.26}, "shares_at_the_fermi_level_percent": {"Pa 5f": 71, "Pa 6d": 8, "Tl 6p": 7, "S 3p": 5, "Ca 3d": 5, "the rest": 4}, "states_at_the_fermi_level_per_eV_per_atom_of_its_element": {"Tl 6s": 0.002, "Tl 6p": 0.06, "Ca 3d": 0.091, "Pa 6d": 0.16, "Pa 5f": 1.3, "S 3p": 0.025}}, "structure": {"cell": {"a": 7.023, "b": 4.032, "c": 7.813, "beta": 107.08}, "sites": [["Tl", "1a", 0, 0, 0], ["Tl", "1e", 0.5, 0.5, 0], ["Ca", "1f", 0, 0.5, 0.5], ["Pa", "1g", 0.5, 0, 0.5], ["S", "2m", 0.2485, 0, 0.7004], ["S", "2n", 0.2741, 0.5, 0.2964]], "relaxed_in": "r²SCAN+rVV10", "starting_structure": "a calculated one from the Alexandria database"}, "ground_state": {"method": "r²SCAN+rVV10", "program": "our DFT code", "energy_above_hull_meV_per_atom": 30, "magnetic_order": "antiferromagnetic", "kind_of_order_is_decided_in_this_method": false}, "notes_on_the_results": {"notes": ["Part of Tl 6p lies far down, among the s bands, which pull its lower mark down to −13.7 eV, and can pull its centre too, which comes out at −6.04 eV, so neither is given as a value.", "Part of Pa 6d lies far down, among the s bands, which pull its lower mark down to −13.9 eV, and can pull its centre too, which comes out at −5.92 eV, so neither is given as a value.", "Within 1.5 eV of the Fermi level the density of states, per eV and atom and averaged over about 0.1 eV, is highest (1.83) at +0.70 eV. It stays above half of that from +0.23 to +1.18 eV. Unaveraged, it is under 0.002, as in a gap or a very light band, from about −1.77 to −0.77 eV.", "The remaining notes are on the crystal's structure and ground state.", "The ground state's moments on protactinium are the spins alone, without the orbital moments that spin–orbit coupling brings. The real moments on protactinium, and their order, may be quite different, or they may vanish.", "The magnetic order is undecided, since the lowest states are too close to rank with confidence.", "Spin–orbit coupling takes the ground state's density of states at the Fermi level from 0.23 to 0.50 per eV per atom."]}, "run_times": {"this_property": ["Our DFT code, r²SCAN+rVV10 single point with density of states, 2 runs (16 atoms, 135 k-points, 800-point k-mesh for the density of states, spin-polarised): 4.8 to 5.6 min each on 16 vCPUs (Intel Xeon).", "Of these, the runs added for the analysis of the shells (methods run: r²SCAN+rVV10) used 77 vCPU-minutes.", "Of these, the runs added for the analysis of the Fermi level (methods run: r²SCAN+rVV10) used 90 vCPU-minutes.", "A calculation may also rest on runs that weren't added for it."]}}